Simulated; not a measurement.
{"material": "amorphous Ga₀.₇Ti₀.₃O₁.₆₅ on Ge", "family": "amorphous insulators on silicon, germanium and other cubic channels", "design": {"channel": "Ge", "host": "Ga", "guest": "Ti", "share": 0.3, "nitrogen": 0}, "what": "one cell of amorphous Ga₀.₇Ti₀.₃O₁.₆₅", "formula": "Ga30Ti13O71", "method": "Quenched from the melt with the learned potential PET-MAD, which also gave the vibrations, and relaxed with its cell in r²SCAN (our DFT code). The gap with vibrations is from one snapshot, so its difference from the gap at rest is noisy. A gap is at Γ. It passes over one filled level for every 20 anions, and up to as many empty ones that are spread over fewer than ten atoms. The optical permittivity is from r²SCAN in VASP.", "check_against_measurements": {"summary": "This method failed its check, against internal photoemission from one group on 12 channels and photoemission from seven groups on silicon. Between channels, a change in the insulator's conduction edge over the channel's valence edge was 0.68 eV off (root mean square), where 0.5 was allowed and predicting no change gives 0.70. A change of insulator was 0.69 eV off for electrons, against 0.64, and 0.87 for holes, against 0.92. Without silica, both were about twice as far off as predicting no change. Against internal photoemission, the conduction edges of insulators other than silica lay 0.5 eV too low on silicon, on average, and 0.5 eV too high on germanium. Barriers for holes were 0.7 eV too high on average, and Al₂O₃'s and HfO₂'s on silicon 0.9 to 2.3 eV too high. Nine of the alloy channels weren't compared, SiGe among them. The channel's gap, which the barrier for electrons subtracts, is unchecked, as are the density, the permittivity and the bonds.", "properties": {}}, "caveats": ["By our own rule, a cell is partly crystallised if its cations' strongest Bragg peak is over half a perfect crystal's. Glassy ones have 0.15 to 0.4 of it, and some lie between.", "The hybrid's gaps of these glasses can miss those of real films by about 2 eV either way. Silica's is 9.9 eV against a measured 8.9 (Afanas'ev and Stesmans, 2000)."], "quench_ps": 14.4, "partly_crystallised": false, "density_g_cm3": 4.153, "optical_permittivity_zz": 3.452, "gap_ev": {"r2scan": 3.527, "hse06": 4.779, "dielectric_dependent_pbe0": 5.94, "dielectric_dependent_pbe0_with_vibrations": 5.608}, "cations": {"Ga": {"anions_around": 4.467, "median_bond_angstrom": 1.875}, "Ti": {"anions_around": 5.154, "median_bond_angstrom": 1.928}}, "largest_force_left_ev_angstrom": 0.047, "structure_from_learned_potential": {"lattice_angstrom": [[11.577, 0.0, 0.0], [0.0, 11.577, 0.0], [0.0, 0.0, 11.577]], "sites_fractional": [["O", 0.0097, 0.5138, 0.3661], ["O", 0.9196, 0.0818, 0.4087], ["Ti", 0.9536, 0.6681, 0.8481], ["Ga", 0.9713, 0.8005, 0.0754], ["Ga", 0.408, 0.0895, 0.7515], ["O", 0.2417, 0.4535, 0.2848], ["O", 0.8608, 0.5083, 0.1378], ["Ga", 0.2425, 0.9326, 0.5459], ["Ga", 0.2607, 0.5063, 0.1175], ["O", 0.1034, 0.5479, 0.1364], ["Ga", 0.8581, 0.3784, 0.6388], ["O", 0.1817, 0.8277, 0.1452], ["O", 0.4916, 0.1044, 0.6156], ["Ga", 0.0175, 0.5392, 0.5309], ["Ga", 0.7892, 0.0692, 0.321], ["Ga", 0.2203, 0.774, 0.991], ["Ti", 0.2866, 0.0775, 0.3322], ["O", 0.8384, 0.3042, 0.7724], ["Ga", 0.8784, 0.1185, 0.5589], ["O", 0.506, 0.2897, 0.2039], ["O", 0.2964, 0.9092, 0.3875], ["O", 0.4282, 0.7583, 0.1922], ["Ti", 0.9839, 0.5817, 0.2205], ["Ga", 0.9038, 0.0781, 0.0406], ["O", 0.2208, 0.309, 0.6336], ["O", 0.0661, 0.7406, 0.9671], ["O", 0.6881, 0.7494, 0.1527], ["Ga", 0.8502, 0.9495, 0.8112], ["O", 0.0157, 0.6783, 0.6061], ["Ga", 0.7216, 0.9029, 0.6007], ["O", 0.5536, 0.8418, 0.0032], ["O", 0.0873, 0.9037, 0.5599], ["Ti", 0.0937, 0.2723, 0.0279], ["O", 0.5579, 0.0336, 0.1263], ["O", 0.2455, 0.6831, 0.3281], ["Ti", 0.5302, 0.4964, 0.5192], ["Ga", 0.3602, 0.3544, 0.6924], ["O", 0.4175, 0.4804, 0.1636], ["O", 0.3124, 0.9005, 0.9556], ["O", 0.4909, 0.3685, 0.9625], ["O", 0.7034, 0.898, 0.769], ["O", 0.3257, 0.8074, 0.6012], ["O", 0.4251, 0.6296, 0.4979], ["Ga", 0.1236, 0.401, 0.7446], ["Ti", 0.6777, 0.9132, 0.1171], ["O", 0.9505, 0.8235, 0.783], ["O", 0.9414, 0.7285, 0.212], ["O", 0.2862, 0.6201, 0.0029], ["O", 0.612, 0.5679, 0.0568], ["O", 0.6392, 0.4337, 0.4294], ["Ti", 0.8488, 0.3324, 0.1462], ["Ga", 0.9588, 0.2099, 0.7977], ["O", 0.8318, 0.617, 0.7703], ["O", 0.8585, 0.7055, 0.9831], ["Ti", 0.294, 0.5648, 0.4218], ["O", 0.3212, 0.9924, 0.1777], ["O", 0.3718, 0.1442, 0.0175], ["O", 0.866, 0.9827, 0.6475], ["O", 0.3041, 0.2246, 0.3003], ["Ga", 0.4798, 0.7464, 0.5973], ["Ga", 0.2237, 0.5875, 0.8566], ["O", 0.6095, 0.6299, 0.6007], ["Ga", 0.7663, 0.6338, 0.6235], ["O", 0.0106, 0.1658, 0.6432], ["O", 0.5648, 0.8765, 0.5459], ["O", 0.4925, 0.0181, 0.8676], ["O", 0.1835, 0.5311, 0.5162], ["O", 0.7823, 0.9649, 0.014], ["O", 0.236, 0.0903, 0.4928], ["O", 0.467, 0.0693, 0.3629], ["O", 0.0748, 0.2635, 0.4159], ["O", 0.226, 0.7388, 0.8197], ["Ga", 0.5382, 0.7066, 0.0984], ["Ga", 0.1559, 0.9939, 0.129], ["Ga", 0.7638, 0.6254, 0.0815], ["Ti", 0.973, 0.8233, 0.6179], ["O", 0.921, 0.074, 0.8751], ["O", 0.4937, 0.4076, 0.64], ["Ga", 0.5674, 0.8781, 0.8474], ["Ti", 0.2984, 0.8125, 0.2602], ["O", 0.8779, 0.1374, 0.194], ["Ga", 0.3575, 0.2855, 0.9518], ["O", 0.4753, 0.783, 0.7624], ["Ga", 0.3223, 0.8452, 0.762], ["O", 0.2738, 0.4582, 0.7848], ["O", 0.7095, 0.037, 0.5036], ["O", 0.8407, 0.5129, 0.552], ["Ga", 0.3846, 0.3619, 0.2841], ["Ti", 0.5497, 0.0324, 0.4967], ["O", 0.3728, 0.2369, 0.8], ["Ga", 0.1041, 0.3872, 0.3226], ["O", 0.1364, 0.131, 0.039], ["O", 0.1294, 0.0628, 0.273], ["O", 0.8516, 0.3357, 0.3009], ["O", 0.8134, 0.7784, 0.5648], ["O", 0.7267, 0.944, 0.2589], ["O", 0.0491, 0.3072, 0.1918], ["O", 0.287, 0.9943, 0.714], ["Ga", 0.0105, 0.1667, 0.2978], ["O", 0.4067, 0.4351, 0.4232], ["O", 0.7034, 0.3424, 0.1025], ["O", 0.9275, 0.2511, 0.0177], ["Ga", 0.139, 0.204, 0.5521], ["Ga", 0.735, 0.3157, 0.4036], ["Ga", 0.5465, 0.1431, 0.2424], ["O", 0.2377, 0.3644, 0.0283], ["O", 0.6739, 0.1801, 0.3343], ["O", 0.0869, 0.289, 0.8561], ["Ti", 0.5524, 0.4106, 0.0914], ["O", 0.8048, 0.2625, 0.5375], ["O", 0.0679, 0.5465, 0.8317], ["O", 0.0171, 0.4103, 0.6281], ["O", 0.0025, 0.9555, 0.0818], ["Ti", 0.4165, 0.0028, 0.0302]]}, "structure_after_r2scan": {"lattice_angstrom": [[11.68, 0.237, 0.136], [0.237, 11.636, -0.159], [0.136, -0.159, 11.336]], "sites_fractional": [["O", 0.0149, 0.5159, 0.3755], ["O", 0.9159, 0.0872, 0.4057], ["Ti", 0.9569, 0.671, 0.8362], ["Ga", 0.9753, 0.7869, 0.0815], ["Ga", 0.4005, 0.0853, 0.7497], ["O", 0.2413, 0.4521, 0.2899], ["O", 0.853, 0.5074, 0.1527], ["Ga", 0.2386, 0.9344, 0.551], ["Ga", 0.2573, 0.5069, 0.1214], ["O", 0.0978, 0.5416, 0.1376], ["Ga", 0.8651, 0.382, 0.6391], ["O", 0.1804, 0.8292, 0.1449], ["O", 0.4845, 0.0947, 0.6102], ["Ga", 0.022, 0.5443, 0.5434], ["Ga", 0.7818, 0.0625, 0.3341], ["Ga", 0.2211, 0.7738, 0.9875], ["Ti", 0.2781, 0.0787, 0.3302], ["O", 0.8391, 0.3252, 0.7808], ["Ga", 0.892, 0.1241, 0.5658], ["O", 0.5026, 0.2858, 0.1975], ["O", 0.2957, 0.9115, 0.3857], ["O", 0.4303, 0.7639, 0.1877], ["Ti", 0.9786, 0.5764, 0.2287], ["Ga", 0.8999, 0.0586, 0.0413], ["O", 0.229, 0.3118, 0.6268], ["O", 0.0694, 0.742, 0.9596], ["O", 0.6868, 0.7502, 0.1504], ["Ga", 0.8347, 0.9612, 0.818], ["O", 0.0113, 0.6777, 0.641], ["Ga", 0.7223, 0.9045, 0.5916], ["O", 0.5585, 0.8364, 0.995], ["O", 0.0862, 0.8961, 0.5632], ["Ti", 0.0999, 0.2732, 0.0301], ["O", 0.5567, 0.027, 0.1214], ["O", 0.2528, 0.6793, 0.3222], ["Ti", 0.5331, 0.4942, 0.5186], ["Ga", 0.3661, 0.3517, 0.6888], ["O", 0.4157, 0.48, 0.1645], ["O", 0.315, 0.8954, 0.9489], ["O", 0.4961, 0.3644, 0.9587], ["O", 0.6969, 0.9064, 0.7588], ["O", 0.3293, 0.8116, 0.599], ["O", 0.4289, 0.628, 0.4948], ["Ga", 0.1299, 0.3993, 0.7471], ["Ti", 0.6796, 0.9084, 0.1039], ["O", 0.9409, 0.8367, 0.7904], ["O", 0.9456, 0.7257, 0.2244], ["O", 0.2822, 0.618, 0.0069], ["O", 0.6147, 0.5653, 0.0551], ["O", 0.6438, 0.4333, 0.4223], ["Ti", 0.848, 0.3309, 0.1428], ["Ga", 0.9535, 0.2296, 0.8229], ["O", 0.8261, 0.6261, 0.7761], ["O", 0.868, 0.696, 0.9895], ["Ti", 0.2968, 0.567, 0.4253], ["O", 0.3135, 0.9923, 0.1734], ["O", 0.3686, 0.1451, 0.0201], ["O", 0.8586, 0.99, 0.6441], ["O", 0.3027, 0.2247, 0.3065], ["Ga", 0.482, 0.7447, 0.5936], ["Ga", 0.2224, 0.5856, 0.8576], ["O", 0.6119, 0.6272, 0.5984], ["Ga", 0.7654, 0.6371, 0.6256], ["O", 0.0131, 0.1709, 0.6533], ["O", 0.5672, 0.8671, 0.5378], ["O", 0.4859, 0.015, 0.8652], ["O", 0.1864, 0.547, 0.5265], ["O", 0.781, 0.955, 0.989], ["O", 0.2303, 0.0884, 0.4961], ["O", 0.4658, 0.0652, 0.3531], ["O", 0.0716, 0.2664, 0.4223], ["O", 0.2347, 0.7321, 0.8151], ["Ga", 0.542, 0.7072, 0.0924], ["Ga", 0.1451, 0.9936, 0.1304], ["Ga", 0.7649, 0.6196, 0.079], ["Ti", 0.9696, 0.8277, 0.626], ["O", 0.9084, 0.0886, 0.8805], ["O", 0.4986, 0.4054, 0.6393], ["Ga", 0.5655, 0.8761, 0.839], ["Ti", 0.297, 0.8107, 0.2582], ["O", 0.8772, 0.149, 0.1747], ["Ga", 0.3644, 0.2856, 0.9524], ["O", 0.4757, 0.7801, 0.7594], ["Ga", 0.3225, 0.8463, 0.7667], ["O", 0.2786, 0.4525, 0.7902], ["O", 0.6996, 0.0227, 0.481], ["O", 0.8483, 0.5163, 0.5544], ["Ga", 0.3822, 0.3581, 0.2848], ["Ti", 0.5395, 0.0181, 0.4863], ["O", 0.3763, 0.2353, 0.7969], ["Ga", 0.1081, 0.3846, 0.3289], ["O", 0.1202, 0.1234, 0.0351], ["O", 0.1228, 0.0715, 0.2751], ["O", 0.8653, 0.3229, 0.3066], ["O", 0.8181, 0.7768, 0.5637], ["O", 0.7494, 0.9509, 0.2324], ["O", 0.0576, 0.3053, 0.1951], ["O", 0.2793, 0.9953, 0.7185], ["Ga", 0.9972, 0.1813, 0.2975], ["O", 0.408, 0.4336, 0.4253], ["O", 0.7026, 0.342, 0.1062], ["O", 0.9381, 0.2928, 0.0075], ["Ga", 0.1376, 0.2095, 0.5576], ["Ga", 0.7404, 0.3111, 0.404], ["Ga", 0.5486, 0.1429, 0.2385], ["O", 0.2412, 0.361, 0.0336], ["O", 0.6745, 0.1829, 0.3273], ["O", 0.0975, 0.2866, 0.855], ["Ti", 0.5517, 0.4115, 0.0902], ["O", 0.8046, 0.2624, 0.5443], ["O", 0.0707, 0.5445, 0.8308], ["O", 0.0232, 0.4098, 0.6293], ["O", 0.9955, 0.9432, 0.0916], ["Ti", 0.4117, 0.0022, 0.0304]]}, "run_times": ["r²SCAN and HSE06 on the channel's crystal in our DFT code (8 atoms): 44 s on 16 vCPUs (Intel Xeon).", "melt, quench and vibrations of the glass with PET-MAD, 6 runs (114 atoms): 1,312 to 3,942 s each on 4 vCPUs (AMD EPYC, Intel Xeon).", "r²SCAN relaxation of the glass in our DFT code, 6 runs (114 atoms): 257 to 960 s each on 16 vCPUs (AMD EPYC, Intel Xeon).", "levels of the glass in our DFT code, once with HSE06 and twice with dielectric-dependent PBE0, 6 runs (114 atoms): 387 to 901 s each on 16 vCPUs (AMD EPYC, Intel Xeon).", "melt and quench of the insulator on the channel with PET-MAD, 10 runs (247 atoms): 592 to 2,670 s each on 16 vCPUs (AMD EPYC, Intel Xeon).", "r²SCAN relaxation of the stack in our DFT code, 10 runs (247 atoms): 220 to 1,071 s each on 16 vCPUs (AMD EPYC, Intel Xeon)."]}